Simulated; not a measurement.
{"formula": "Zn2Sn2Sb3P", "space_group": "C2", "property": "spin–orbit splittings at the band edges", "method": {"name": "r²SCAN with spin–orbit coupling", "program": "dft", "known_error": "In our tests on 11 semiconductors with no atom heavier than tellurium, r²SCAN's split-off energies were typically 5% under the measured ones (in Carrier and Wei, arXiv:cond-mat/0403409), while its gaps are usually too narrow, and its spin splittings have had only one test against measurement (Sakano et al., arXiv:1205.3005)."}, "notes": ["The bands, and so the gap, were made self-consistent with spin–orbit coupling, with no atom moved.", "Coordinates of k are in the reciprocal axes of the conventional cell.", "The remaining notes are on the crystal's structure and ground state.", "The ground state's two gaps alone don't show whether spin–orbit coupling has inverted the bands.", "With spin–orbit coupling a gap in r²SCAN+rVV10 is usually too narrow, unless the bands are inverted, so it needn't be nearer the real one than the gap without."], "caution": "Some of these results are doubtful; see the notes after them.", "structure": {"cell": {"a": 13.664, "b": 6.128, "c": 6.107, "beta": 116.4}, "sites": [["Zn", "4c", 0.1146, 0, 0.8398], ["Sn", "4c", 0.1212, 0.4611, 0.3857], ["Sb", "2a", 0, 0.7526, 0], ["Sb", "4c", 0.2494, 0.7284, 0.7825], ["P", "2b", 0, 0.2132, 0.5]], "relaxed_in": "r²SCAN+rVV10", "starting_structure": "a calculated one from the Open Quantum Materials Database"}, "values": {"r²SCAN_gap_without_the_coupling_eV": 0.33, "r²SCAN_gap_with_the_coupling_eV": 0.19, "valence_top_at": "near k = (0, 0, 0.02)", "conduction_bottom_at": "near k = (0.02, 0, 0)", "valence_spin_splitting_meV": 54, "valence_spin_splitting_coefficient_α_eV_Å": 3.2, "conduction_spin_splitting_meV": 34, "conduction_spin_splitting_coefficient_α_eV_Å": 2.6}, "ground_state": {"method": "r²SCAN+rVV10", "program": "dft", "energy_above_hull_meV_per_atom": 21, "magnetic_order": "none"}, "notes_on_the_results": {"notes": ["In so narrow a gap the coupling may have inverted the bands, which this calculation doesn't check.", "r²SCAN's gap with the coupling, 0.19 eV, is well under HSE06's with spin–orbit coupling, 0.48, which can make the spin splittings many times too large.", "Without the coupling, the valence edge at Γ has three levels within 216 meV. With it, the second pair of levels there lies 109 meV lower than the first, and the third 593 meV lower. The closest fit to one threefold level has a split-off energy of 515 meV. That doesn't count as a value, since the coupling may have carried them past the other edge.", "Without the coupling, the conduction edge isn't a threefold level that lies clear of the other bands, so it gets no split-off energy.", "Spins at the valence edge: the band's two branches lie 54 meV apart. The edge lies 0.025 Å⁻¹ from Γ, where time reversal makes them meet, and 19 meV higher than the band there. Near Γ they part by 2αk, with a linear coefficient α of 3.25 eV Å along [2 0 −3], 0.74 roughly along [1 0 3], and 0.52 at right angles to both. The spins keep mostly to one axis, roughly along [1 0 3]. Their component along it makes up 99% of their squared length, with each direction of k weighted by its splitting squared. By the same measure, Rashba's pattern makes up 55%. But the spin–orbit field that splits the branches keeps less to one axis than the spins do, since they follow it more fully along some axes than along others. The field's share, which is the largest α² over the sum of α² along α's three principal axes, is 93%, and counts as the overall share.", "Spins at the conduction edge: the band's two branches lie 34 meV apart. The edge lies 0.007 Å⁻¹ from Γ, where time reversal makes them meet, and 9.7 meV lower than the band there. Near Γ they part by 2αk, with a linear coefficient α of 2.56 eV Å along [2 0 −1], 0.92 roughly along [1 0 3], and 0.71 at right angles to both. The spins mix Rashba's pattern with a radial one. Their component along any one axis makes up at most 85% of their squared length, with each direction of k weighted by its splitting squared. By the same measure, Rashba's pattern makes up 72%.", "The remaining notes are on the crystal's structure and ground state.", "In r²SCAN+rVV10, a gap as narrow as this crystal's is often half the real one, or less."]}, "run_times": {"this_property": ["r²SCAN single point, 2 runs (8 atoms): 9 s (36 k-points) and 28 s (200 k-points) on 4 vCPUs (AMD EPYC).", "r²SCAN single point with band energies (8 atoms, 96 k-points, bands at 185 k-points): 20 s on 16 vCPUs (AMD EPYC).", "r²SCAN single point with band energies, 2 runs (8 atoms, 96 k-points): 17 s (bands at 5 k-points) and 21 s (bands at 12 k-points) on 4 vCPUs (AMD EPYC).", "r²SCAN+SOC single point with band energies (8 atoms, 75 k-points, with a search for the band edges over many further k-points): 3.2 min on 16 vCPUs (AMD EPYC).", "Together these used 61 vCPU-minutes."]}}